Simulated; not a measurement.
{"material": "amorphous SiO₂/largely crystalline HfO₂ with an oxide layer of 75% P and 25% Ba", "family": "dipole layers between amorphous silica and largely crystalline hafnia", "design": {"dopant": "P", "codopant": "Ba", "share": 25}, "added_cations_1e14_per_cm2": {"Ba": 1.81, "P": 5.44}, "method": "Learned potentials made this structure. NEP89 quenched the two films, and PET-MAD relaxed them, and then, with every mass set to 25 u, melted the middle of the stack at 5000 K, held it at 3200 K for 4.5 ps, cooled it to 1400 K in 9 ps and then to 100 K, and relaxed it. r²SCAN at 500 eV (PAW, Γ point, dipole correction) then relaxed it for up to 12 steps, towards 0.12 eV/Å. Atoms tagged 0 stayed where the potentials put them, and those tagged 2 moved as one body. The undoped stacks' and crystalline oxides' values were calculated beforehand in the DFT code, with the same PAW files. A threshold shift is the vacuum step of a blank, which is the same stack with a layer of HfO₂, less this stack's. In trials with P alone, no chain of bonds joined the silica to the hafnia in 3 of 16 cells. The shift of such a cell is that of two separate faces with the oxide between them, and not of a bonded gate stack.", "check_against_measurements": "This method missed its check: for six elements, differences between mean shifts were 0.32 V off, where 0.25 was allowed and predicting no change gives 0.44. That supports a large change's direction, and not its size. The other quantities are unchecked. No measured shift was compared for Ba. No measured shift was compared for P.", "limits": "There is no silicon channel, gate metal or fixed charge, and the layer was put at the interface by hand. The potentials have no explicit long-range electrostatics. PET-MAD's energies favour large dipoles more than r²SCAN's do, so it probably exaggerates differences between layers. The slab's free faces can set its gap. The melt's height is fixed by an assumed volume for each oxide, which the added thickness mostly repeats.", "note": "This is one small glass. Its step scatters from glass to glass by 0.6 to 1.2 V, depending on the layer, so only the mean of many is a prediction. A state's shares are as the DFT code divides it among the atoms, and another division would give other shares.", "zero_of_the_shifts": "The blank only adds HfO₂ to HfO₂, which should shift nothing, yet its vacuum step lies 0.26 ± 0.05 V from that of the stack with no layer, for an unknown cause. So the zero of these shifts is unsure by about that much, and those from the blank were mostly more negative than the measured ones.", "threshold_shift_of_all_cells_V": {"mean": -0.817, "standard_error": 0.097, "cells": 127, "mean_from_the_stack_with_no_layer": -0.553}, "r2SCAN": {"vacuum_step_hafnia_less_silica_eV": -1.7, "slab_gap_eV": 3.641, "highest_filled_state_shares": {"Si": 0.0, "O": 0.95, "Hf": 0.0, "P": 0.04, "Ba": 0.01}, "lowest_empty_state_shares": {"Si": 0.0, "O": 0.42, "Hf": 0.58, "P": 0.0, "Ba": 0.0}, "threshold_shift_V": -0.393, "largest_force_left_eV_per_angstrom": 0.099, "dopants": {"Ba": {"effective_coordination_number": 6.39, "oxygen_bond_angstrom": 2.802, "share_of_its_oxygens_on_Si": 0.36, "share_of_its_oxygens_on_Hf": 0.43}, "P": {"effective_coordination_number": 3.87, "oxygen_bond_angstrom": 1.537, "share_of_its_oxygens_on_Si": 0.36, "share_of_its_oxygens_on_Hf": 0.32}}, "Si_O_Si_bridges": 42, "oxygens_on_one_Si": 13, "O_O_bonds": 0}, "structure_from_the_learned_potentials": {"cell_angstrom": [10.5, 10.5, 30.0], "elements": "Si O Si Si Si O O O O Si O O Si O O O O O Si O O Si O O Si Si O Si O Si O O O O Si O O Si O Si O O O Si Si O Si Si Si O Si O O O Si O O O O O O O O Si O O O O O Si O O O Hf Hf Hf Hf Hf Hf O Hf O Hf O O O O O Hf Hf O O O O Hf O O O Hf O O O O O Hf O O O O Hf Hf Hf Hf O O O O O O O O Hf O Hf O O O Hf O O O O Hf O O O O Hf O Hf O O Hf O O O O O O O O O P O O P O O O O O O P O Ba P P P Ba", "tags": "1111011000111011111000110010011000100100011110010011110001100100001101111212212111112121222112222111121212112122121122111121122111221122222212221111111111111111111111111", "positions_angstrom": [[9.789, 7.644, 13.004], [0.438, 8.78, 12.76], [6.748, 8.286, 11.998], [2.288, 7.268, 9.454], [8.864, 7.868, 6.311], [8.801, 0.682, 13.326], [1.352, 6.094, 10.094], [5.533, 2.681, 6.648], [7.373, 4.471, 6.008], [2.384, 2.802, 8.864], [1.568, 8.523, 18.129], [0.835, 0.365, 11.047], [7.187, 0.43, 13.76], [10.433, 10.126, 8.539], [4.604, 10.21, 10.459], [9.195, 1.405, 9.793], [9.563, 7.32, 9.959], [3.279, 1.736, 9.644], [8.042, 7.446, 9.383], [9.747, 3.645, 5.359], [7.304, 3.575, 8.452], [9.928, 2.061, 5.739], [7.782, 5.091, 13.947], [10.241, 6.29, 12.234], [4.35, 5.27, 8.768], [6.373, 3.944, 7.158], [2.673, 8.385, 10.556], [0.784, 9.171, 7.527], [3.167, 4.187, 8.649], [4.464, 4.855, 19.007], [1.824, 2.657, 17.327], [6.188, 0.344, 5.629], [8.029, 0.079, 7.475], [1.421, 7.861, 8.212], [10.324, 6.042, 10.637], [2.064, 2.247, 7.4], [4.922, 0.519, 7.982], [5.456, 3.506, 11.018], [10.311, 8.581, 6.39], [8.949, 4.845, 6.141], [3.718, 6.763, 8.847], [9.806, 7.274, 14.63], [6.649, 6.525, 12.188], [8.437, 4.673, 8.974], [4.699, 1.001, 9.541], [1.906, 10.106, 6.844], [2.13, 1.106, 6.267], [0.072, 1.746, 10.62], [5.07, 1.144, 6.482], [5.334, 5.141, 7.499], [3.851, 9.136, 11.402], [5.021, 8.224, 11.976], [5.715, 2.112, 10.218], [9.499, 4.667, 10.227], [7.746, 10.481, 5.869], [3.649, 1.097, 5.683], [9.071, 6.394, 5.636], [5.113, 4.778, 10.098], [4.267, 3.314, 12.131], [9.815, 1.931, 7.368], [0.899, 1.515, 5.268], [6.768, 4.04, 11.873], [9.45, 4.824, 7.698], [9.256, 0.728, 8.307], [8.181, 7.773, 7.796], [7.981, 8.925, 5.429], [2.983, 5.521, 18.881], [7.471, 5.929, 9.314], [8.751, 1.072, 5.152], [1.25, 10.121, 12.427], [7.146, 8.374, 10.354], [1.018, 2.764, 9.784], [1.873, 8.881, 20.809], [7.11, 9.054, 24.419], [5.33, 7.706, 18.143], [8.86, 6.47, 23.32], [5.357, 1.218, 23.318], [2.119, 7.171, 19.608], [5.357, 6.468, 23.321], [9.333, 8.732, 20.3], [7.367, 4.638, 20.461], [8.345, 8.185, 12.66], [8.732, 1.783, 19.268], [0.124, 5.473, 16.205], [1.856, 10.349, 24.789], [8.886, 6.105, 21.077], [0.112, 5.061, 22.841], [1.637, 6.185, 21.26], [0.109, 9.057, 24.42], [1.857, 6.468, 23.325], [0.105, 10.311, 22.836], [6.969, 2.937, 19.316], [3.97, 8.071, 19.516], [3.606, 10.306, 22.834], [0.109, 3.805, 24.422], [7.109, 2.331, 23.03], [1.856, 2.655, 24.845], [6.467, 9.184, 17.266], [8.892, 7.117, 19.044], [4.197, 3.228, 18.856], [3.636, 0.487, 19.028], [8.86, 7.906, 24.847], [2.221, 9.983, 16.131], [5.357, 10.347, 24.79], [7.322, 9.487, 20.827], [0.109, 7.587, 23.03], [1.198, 3.558, 19.713], [9.075, 3.442, 20.653], [8.856, 10.347, 24.794], [3.75, 9.875, 20.816], [8.859, 1.219, 23.319], [3.609, 9.054, 24.418], [0.256, 10.147, 20.78], [1.858, 7.908, 24.848], [5.051, 1.166, 21.123], [7.016, 7.9, 19.421], [7.11, 10.304, 22.834], [3.607, 7.581, 23.032], [5.375, 5.074, 20.36], [8.938, 0.735, 21.142], [1.385, 7.593, 15.886], [5.41, 1.616, 19.225], [0.108, 2.339, 23.027], [2.047, 1.813, 19.118], [7.291, 10.234, 15.286], [7.109, 7.581, 23.031], [8.855, 5.097, 24.791], [0.646, 4.159, 17.729], [0.221, 0.871, 19.147], [1.925, 0.98, 21.133], [5.358, 2.655, 24.844], [3.604, 5.054, 22.838], [0.103, 4.84, 20.823], [8.272, 0.669, 17.363], [7.106, 5.055, 22.836], [3.607, 2.332, 23.03], [5.356, 5.096, 24.794], [3.607, 3.803, 24.421], [8.86, 2.656, 24.847], [1.855, 1.22, 23.316], [9.524, 3.162, 17.902], [5.358, 7.906, 24.845], [7.108, 3.803, 24.419], [1.858, 5.098, 24.801], [5.849, 1.092, 17.034], [10.129, 2.397, 12.081], [5.299, 5.741, 17.876], [6.616, 9.841, 12.729], [7.046, 0.366, 19.49], [2.876, 9.934, 12.53], [5.326, 4.962, 13.712], [0.255, 5.99, 19.054], [3.823, 4.457, 13.202], [5.47, 9.033, 21.277], [9.858, 2.598, 14.612], [6.696, 5.213, 12.942], [7.924, 5.45, 18.766], [6.36, 1.748, 14.032], [3.287, 3.7, 14.384], [3.694, 8.051, 16.828], [3.087, 5.556, 12.578], [0.8, 0.767, 13.579], [6.991, 0.047, 16.783], [9.562, 7.564, 17.096], [7.668, 3.432, 15.849], [2.277, 8.646, 16.766], [9.993, 1.672, 13.474], [10.436, 6.974, 15.986], [3.724, 1.324, 14.94]]}, "structure_after_r2SCAN": {"cell_angstrom": [10.5, 10.5, 30.0], "elements": "Si O Si Si Si O O O O Si O O Si O O O O O Si O O Si O O Si Si O Si O Si O O O O Si O O Si O Si O O O Si Si O Si Si Si O Si O O O Si O O O O O O O O Si O O O O O Si O O O Hf Hf Hf Hf Hf Hf O Hf O Hf O O O O O Hf Hf O O O O Hf O O O Hf O O O O O Hf O O O O Hf Hf Hf Hf O O O O O O O O Hf O Hf O O O Hf O O O O Hf O O O O Hf O Hf O O Hf O O O O O O O O O P O O P O O O O O O P O Ba P P P Ba", "tags": "1111011000111011111000110010011000100100011110010011110001100100001101111212212111112121222112222111121212112122121122111121122111221122222212221111111111111111111111111", "positions_angstrom": [[9.85, 7.57, 12.923], [0.462, 8.745, 12.672], [6.812, 8.26, 11.924], [2.284, 7.242, 9.436], [8.864, 7.868, 6.311], [8.966, 0.681, 13.152], [1.377, 6.027, 10.022], [5.533, 2.681, 6.648], [7.373, 4.471, 6.008], [2.384, 2.802, 8.864], [2.076, 7.916, 17.747], [0.872, 0.343, 10.997], [7.367, 0.356, 13.522], [10.433, 10.126, 8.539], [4.59, 10.157, 10.406], [9.204, 1.399, 9.802], [9.594, 7.26, 9.911], [3.283, 1.736, 9.65], [8.072, 7.398, 9.354], [9.747, 3.645, 5.359], [7.304, 3.575, 8.452], [9.928, 2.061, 5.739], [7.761, 5.059, 13.95], [10.294, 6.226, 12.149], [4.35, 5.27, 8.768], [6.373, 3.944, 7.158], [2.686, 8.315, 10.576], [0.784, 9.171, 7.527], [3.167, 4.187, 8.649], [5.012, 4.248, 18.504], [2.283, 1.998, 16.786], [6.188, 0.344, 5.629], [8.029, 0.079, 7.475], [1.421, 7.861, 8.212], [10.354, 5.969, 10.566], [2.064, 2.247, 7.4], [4.922, 0.519, 7.982], [5.457, 3.478, 11.019], [10.311, 8.581, 6.39], [8.949, 4.845, 6.141], [3.718, 6.763, 8.847], [10.0, 7.066, 14.492], [6.681, 6.486, 12.128], [8.444, 4.643, 8.967], [4.693, 0.982, 9.537], [1.906, 10.106, 6.844], [2.13, 1.106, 6.267], [0.107, 1.733, 10.593], [5.07, 1.144, 6.482], [5.334, 5.141, 7.499], [3.885, 9.081, 11.378], [5.072, 8.232, 12.019], [5.716, 2.082, 10.22], [9.508, 4.601, 10.205], [7.746, 10.481, 5.869], [3.649, 1.097, 5.683], [9.071, 6.394, 5.636], [5.1, 4.753, 10.106], [4.292, 3.258, 12.157], [9.815, 1.931, 7.368], [0.899, 1.515, 5.268], [6.775, 4.006, 11.864], [9.45, 4.824, 7.698], [9.256, 0.728, 8.307], [8.181, 7.773, 7.796], [7.981, 8.925, 5.429], [3.529, 4.897, 18.385], [7.482, 5.896, 9.306], [8.751, 1.072, 5.152], [1.291, 10.079, 12.364], [7.174, 8.331, 10.297], [1.018, 2.766, 9.751], [2.38, 8.166, 20.382], [7.632, 8.296, 23.939], [5.804, 7.112, 17.613], [9.382, 5.712, 22.84], [5.88, 0.461, 22.837], [2.62, 6.486, 19.146], [5.88, 5.71, 22.841], [9.808, 8.022, 19.945], [7.884, 3.939, 20.031], [8.38, 8.102, 12.665], [9.232, 1.125, 18.795], [0.567, 5.101, 15.793], [2.379, 9.591, 24.308], [9.413, 5.383, 20.628], [0.635, 4.304, 22.361], [2.177, 5.441, 20.778], [0.631, 8.299, 23.94], [2.38, 5.711, 22.844], [0.627, 9.553, 22.356], [7.477, 2.286, 18.882], [4.476, 7.428, 19.01], [4.129, 9.548, 22.353], [0.631, 3.047, 23.942], [7.632, 1.574, 22.55], [2.378, 1.897, 24.365], [6.879, 8.659, 16.806], [9.374, 6.441, 18.688], [4.788, 2.64, 18.29], [4.116, -0.133, 18.589], [9.382, 7.148, 24.367], [2.756, 9.56, 15.921], [5.88, 9.589, 24.31], [7.805, 8.823, 20.332], [0.632, 6.829, 22.55], [1.722, 2.873, 19.152], [9.599, 2.741, 20.197], [9.379, 9.59, 24.314], [4.248, 9.187, 20.329], [9.382, 0.461, 22.839], [4.131, 8.297, 23.938], [0.76, 9.439, 20.304], [2.38, 7.151, 24.368], [5.559, 0.458, 20.69], [7.507, 7.267, 18.89], [7.633, 9.547, 22.354], [4.13, 6.823, 22.552], [5.905, 4.451, 19.873], [9.463, 0.044, 20.666], [1.754, 7.277, 15.43], [5.878, 1.0, 18.803], [0.63, 1.581, 22.547], [2.452, 1.092, 18.554], [7.506, 9.865, 14.849], [7.632, 6.824, 22.55], [9.378, 4.339, 24.311], [1.113, 3.547, 17.152], [0.673, 0.147, 18.633], [2.396, 0.274, 20.635], [5.881, 1.897, 24.364], [4.127, 4.296, 22.358], [0.646, 4.111, 20.323], [8.679, 0.136, 16.89], [7.628, 4.298, 22.356], [4.13, 1.574, 22.55], [5.879, 4.338, 24.314], [4.129, 3.046, 23.941], [9.382, 1.898, 24.367], [2.378, 0.463, 22.836], [10.017, 2.579, 17.482], [5.881, 7.148, 24.364], [7.631, 3.045, 23.939], [2.38, 4.34, 24.32], [6.232, 0.567, 16.722], [10.294, 2.43, 12.06], [5.841, 5.124, 17.35], [6.776, 9.905, 12.384], [7.533, -0.264, 19.04], [2.917, 9.896, 12.491], [5.312, 4.995, 13.657], [0.766, 5.3, 18.591], [3.832, 4.392, 13.242], [5.969, 8.34, 20.786], [10.0, 2.541, 14.584], [6.703, 5.194, 12.918], [8.41, 4.773, 18.328], [6.557, 1.632, 13.971], [3.396, 3.612, 14.452], [4.131, 7.468, 16.342], [3.0, 5.429, 12.636], [0.916, 0.724, 13.534], [7.36, -0.447, 16.371], [10.086, 7.121, 16.895], [7.764, 3.303, 15.852], [2.752, 8.149, 16.38], [10.139, 1.658, 13.415], [10.845, 6.604, 15.672], [3.944, 1.124, 14.679]]}, "run_times": ["melt and quench of 2 cells with the learned potential PET-MAD, 64 runs (169 atoms): 2,009 to 7,471 s each on 4 vCPUs (AMD EPYC, Intel Xeon).", "r²SCAN relaxation, 128 runs (169 atoms): 152 to 1,384 s each on 16 vCPUs (AMD EPYC, Intel Xeon).", "HSE06 single point, 4 runs (169 atoms): 619 to 763 s each on 16 vCPUs (AMD EPYC)."]}